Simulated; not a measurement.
{"formula": "Rb2SrRu2O7", "space_group": "I4/mmm", "property": "effective masses", "method": {"name": "r²SCAN without spin–orbit coupling or phonons, as the bare bands' conductivity masses, averaged over each edge's carriers at 300 K", "program": "The DFT code and BoltzTraP2 26.3.1", "known_error": "We have no test on magnets or on bands as narrow as its holes', whose masses depend strongly on the functional, and whose real carriers often hop as small polarons."}, "notes": ["A carrier's mass is the harmonic mean over directions.", "The distance to the next band is the least at one k-point, among the states within 0.1 eV of the edge.", "The moments are held in their order, which a real crystal may have lost at 300 K. Another order, even of nearly the same energy, can halve or double a heavy mass.", "Values are capped at 50 mₑ. A heavier mass is only rough, and the interpolation's noise can make it far too light.", "The remaining notes are on the crystal's structure and ground state.", "r²SCAN can choose the wrong magnetic order, or give one to a crystal that really has none."], "caution": "Some of these results are doubtful; see the notes after them.", "values": {"electron_mass_mₑ": 0.26, "electron_masses_by_direction_mₑ": {"in the ab plane": 0.17, "along c": "over 50"}, "electron_density_of_states_mass_mₑ": 0.96, "effective_density_of_conduction_states_at_300_K_per_cm3": 2.4e+19, "distance_to_the_next_conduction_band_of_its_spin_eV": 0.02, "hole_mass_mₑ": 3.3, "hole_masses_by_direction_mₑ": {"in the ab plane": 2.2, "along c": "over 50"}, "hole_density_of_states_mass_mₑ": 6.8, "effective_density_of_valence_states_at_300_K_per_cm3": 4.5e+20, "distance_to_the_next_valence_band_of_its_spin_eV": 0.0}, "structure": {"cell": {"a": 3.922, "c": 22.034}, "sites": [["Rb", "4e", 0, 0, 0.1892], ["Sr", "2a", 0, 0, 0], ["Ru", "4e", 0, 0, 0.4081], ["O", "2b", 0, 0, 0.5], ["O", "4e", 0, 0, 0.3248], ["O", "8g", 0, 0.5, 0.0849]], "relaxed_in": "r²SCAN", "starting_structure": "a calculated one from the Alexandria database"}, "ground_state": {"method": "r²SCAN", "program": "dft", "energy_above_hull_meV_per_atom": 2, "magnetic_order": "antiferromagnetic"}, "notes_on_the_results": {"notes": ["Electrons: 0.17 mₑ in the ab plane and over 32000 along c, with a harmonic mean of 0.26. Their density-of-states mass, with all bands and valleys, is 0.96 mₑ. At the edge's own wavevector, the next band of its spin lies 0.02 eV higher. Among the states within 0.1 eV of the edge, that vertical distance is no smaller.", "Holes: 2.20 mₑ in the ab plane and 530 along c, with a harmonic mean of 3.29. Their density-of-states mass, with all bands and valleys, is 6.85 mₑ. At the edge's own wavevector, the next band of its spin lies 0.01 eV lower. Among the states within 0.1 eV of the edge, that vertical distance falls to zero.", "The gap of these bands, 0.51 eV, is well under HSE06's, 1.75, but HSE06 can overstate the gaps of such compounds, so either may be the nearer.", "The real crystal may be a metal, without these band edges.", "The magnetic cell is twice as large as the crystal's primitive cell. That folds the bands, so the next band can be the same one, brought from another wavevector.", "The remaining notes are on the crystal's structure and ground state.", "Without a U, the gap in r²SCAN of a compound with moments on an open d shell can be several times too narrow.", "The ground state leaves out spin–orbit coupling, which is strong on Ru, and can change or remove the moments, and with them the order and any gap."]}, "run_times": {"this_property": ["r²SCAN single point with band energies, 7 runs (24 atoms, 128 k-points, spin-polarised): from 13 s (bands at 42 k-points) to 3.8 min (bands at 255 k-points) on 16 vCPUs, summing to 7.8 min.", "BoltzTraP2, band interpolation and Boltzmann transport (24 atoms, 12 bands, 750 irreducible k-points): 16 s on 4 vCPUs (AMD EPYC).", "Together these used 2.1 vCPU-hours."]}}